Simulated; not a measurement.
{"formula": "Li4RhSnO6", "space_group": "C2", "property": "magnetic ground state among collinear orders", "method": {"name": "r²SCAN", "program": "dft", "known_error": "On insulators without a U in our tests, it told rightly whether a magnet has a net moment or is an antiferromagnet in 124 of 135, missed measured ordered moments by 0.4 μB on average, and gave an order to 9 of 22 that really have none. Its competing phases and elements may have used any of our builds. Put on one zero, their energies agreed within 0.13 meV per atom in nine of ten, but about one magnetic run in fifty ended in another state."}, "notes": ["The moments are spins alone, and a site's is that within a sphere whose radius is about 0.4 of its atom's shortest bond. That holds only a third to three quarters of a 4d or 5d ion's spin.", "A label such as O1 counts that element's sites, in the structure's order.", "The values with spin–orbit coupling rest on a further run, with no atom moved and the spins started along c. All the others leave it out.", "The magnetic orders were compared without spin–orbit coupling, which is strong on Rh, and can change which is lowest."], "caution": "Some of these results are doubtful; see the notes after them.", "values": {"magnetic_order": "antiferromagnetic", "kind_of_order_is_decided_in_this_method": true, "net_moment_μB_per_formula_unit": 0.0, "site_moments_μB": {"Rh": [0.54, -0.54], "O1": [0.03, -0.03], "O3": [0.12, -0.12]}, "with_spin_orbit": {"sizes_of_spin_moments_μB": {"Rh": 0.53}}, "without_it_on_the_same_k_points": {"sizes_of_spin_moments_μB": {"Rh": 0.54}}, "list_of_orders": [{"order": "the ground state's order (spins opposed in all of the Rh–Rh pairs at 5.13 Å, none at 5.22 Å and all at 5.99 Å)", "energy_meV_per_magnetic_atom": -1.2}, {"order": "parallel spins", "energy_meV_per_magnetic_atom": 0}, {"order": "spins opposed in none of the Rh–Rh pairs at 5.13 Å, 2/3 at 5.22 Å and all at 5.99 Å", "energy_meV_per_magnetic_atom": 3.7}, {"order": "spins opposed in all of the Rh–Rh pairs at 5.13 Å, 1/3 at 5.22 Å and all at 5.99 Å", "energy_meV_per_magnetic_atom": 3.8}]}, "structure": {"cell": {"a": 5.222, "b": 9.022, "c": 5.132, "beta": 109.36}, "sites": [["Li", "2a", 0, 0, 0], ["Li", "2a", 0, 0.3035, 0], ["Li", "2a", 0, 0.6204, 0], ["Li", "2b", 0, 0.4769, 0.5], ["Rh", "2b", 0, 0.1422, 0.5], ["Sn", "2b", 0, 0.8056, 0.5], ["O", "4c", 0.2265, 0.9766, 0.7336], ["O", "4c", 0.247, 0.1462, 0.2627], ["O", "4c", 0.241, 0.2922, 0.7324]], "relaxed_in": "r²SCAN", "starting_structure": "a calculated one from the Open Quantum Materials Database"}, "ground_state": {"method": "r²SCAN", "program": "dft", "energy_above_hull_meV_per_atom": 12}, "notes_on_the_results": {"notes": ["By their coarse meshes of k-points, the list's energies can be several meV off.", "Spins are opposed in all of the Rh–Rh pairs at 5.13 Å and in none at 5.22 Å. The spins form alternating (001) layers, 4.8 Å apart.", "This is the lowest state found from eight collinear starts. The list's distances and energies, per Rh, are from rougher runs with fewer k-points, on the structure relaxed from parallel spins. With the full k-points, and relaxed only where that promised a gain, this state lies 1.2 meV per Rh below parallel spins. Relaxing this order promised next to no gain, so its structure is the one to which the parallel start relaxed. The list leaves out further states, from +5.5 up.", "Without a U, the gap in r²SCAN of a compound with moments on an open d shell can be several times too narrow."]}}